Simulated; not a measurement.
{"formula": "Dy2PtAl6Si4", "space_group": "R-3m", "property": "Bader charges", "method": {"name": "r²SCAN, with Bader's analysis of the density", "program": "our DFT code", "known_error": "In our tests on ten compounds of lanthanides with 4f in the core, our DFT code's charge on the lanthanide was 0.03 to 0.08 e higher than VASP's, and no other element's differed by more."}, "notes": ["Sites are numbered by element in the order of the structure's list, and are given only where an element's atoms differ by 0.05 e or more.", "A Bader charge is not an oxidation state: in a salt it's usually smaller, and in an alloy it also counts how the atoms share the space.", "Our own script averages the atoms' charges, and gives any maximum of the density on a bond between two like atoms of a non-metal or metalloid to those atoms.", "Electrons between the atoms, as in an electride, count as an atom's unless the density has a maximum there.", "The values leave out spin–orbit coupling.", "The remaining notes are on the crystal's structure and ground state.", "Dy is calculated as trivalent, with its 4f electrons held in the core, so their moment and levels are left out. Its PAW file is pslibrary's, regenerated with an added f projector that was set by agreement with VASP.", "The ground state's values with spin–orbit coupling are our DFT code's without it, plus the changes that VASP finds in r²SCAN, since our DFT code can't add it with our PAW files that hold 4f electrons in the core."], "structure": {"cell": {"a": 4.146, "c": 50.759}, "sites": [["Dy", "6c", 0, 0, 0.4337], ["Pt", "3a", 0, 0, 0], ["Al", "6c", 0, 0, 0.0497], ["Al", "6c", 0, 0, 0.1849], ["Al", "6c", 0, 0, 0.3182], ["Si", "6c", 0, 0, 0.135], ["Si", "6c", 0, 0, 0.2662]], "relaxed_in": "r²SCAN", "starting_structure": "a measured one from the Crystallography Open Database"}, "values": {"mean_charges_e": {"Dy": 1.55, "Pt": -4.43, "Al": 1.9, "Si": -2.52}, "charges_of_unlike_sites_e": {"Al1": 1.86, "Al2": 1.84, "Al3": 2.0, "Si1": -2.57, "Si2": -2.46}, "mean_basin_volumes_Å3": {"Dy": 17.5, "Pt": 39.1, "Al": 7.6, "Si": 33.0}}, "ground_state": {"method": "r²SCAN", "program": "our DFT code", "energy_above_hull_meV_per_atom": 0, "magnetic_order_without_4f_moments": "none"}, "run_times": {"this_property": ["Our DFT code, r²SCAN single point with Bader charges (13 atoms, 361 k-points): 25 s on 4 vCPUs (AMD EPYC)."]}}